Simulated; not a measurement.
{"formula": "Rb2NaFeF6", "space_group": "Fm-3m", "property": "relaxed structure and formation energy", "method": {"name": "r²SCAN+U (U = 2.5 eV on Fe)", "program": "dft", "known_error": "On oxides and halides with a U in our tests, it missed measured formation enthalpies by 0.03 eV per atom and volumes by 1% on average. Its competing phases and elements may have used any of our builds. Put on one zero, their energies agreed within 0.13 meV per atom in nine of ten, but about one magnetic run in fifty ended in another state."}, "notes": ["A learned potential took the relaxation's first steps, and DFT finished it. No distortion of lower symmetry was looked for, except any that an order of spins or orbitals brings, so the crystal may be unstable against one.", "The hull is built from a list of measured and predicted phases of these elements, in the same method. Most of those were relaxed by a learned potential and then loosely by DFT, which in a few left the potential's cell as it was.", "The energies of the metals with a U, and of O₂, F₂ and Cl₂, each have a shift that is fitted to measured formation enthalpies.", "In our tests on fluorides of Cr and Co, the method favoured the metal's higher valence by about 0.2 eV per metal atom, which bears on the energy above the hull.", "The formation energy is relative to bcc Rb, bcc Na, Fe's fitted energy and F₂'s fitted energy.", "Our list of phases has no other structure of this formula, so none was compared.", "Its gap is called direct or indirect in the zone of the magnetic cell, which is twice as large as the crystal's primitive cell and folds its bands.", "In our tests on five chlorides and bromides, the gap in r²SCAN with a U was up to 1.5 eV too narrow. We have tested no fluoride, whose gap may be several eV too narrow.", "r²SCAN+U can choose the wrong magnetic order, or give one to a crystal that really has none."], "values": {"formation_energy_eV_per_atom": -2.975, "energy_above_hull_meV_per_atom": 0, "band_gap_eV": 3.96, "gap_is_direct": true, "least_direct_gap_eV": 3.96, "density_g_per_cm3": 4.01, "volume_Å3_per_atom": 15.05, "magnetic_order": "antiferromagnetic", "kind_of_order_is_decided_in_this_method": true, "net_moment_μB_per_formula_unit": 0.0, "dimensions_of_bonding": 3, "is_polar": false, "nearest_neighbours_Å": {"Fe–F": 1.95, "Na–F": 2.27, "Rb–F": 2.99}, "neighbours": {"Rb": "12 F at 2.99 Å [RbF₁₂ cuboctahedron]", "Na": "6 F at 2.27 Å [NaF₆ octahedron]", "Fe": "6 F at 1.95 Å [FeF₆ octahedron]", "F": "1 Fe at 1.95 Å, 1 Na at 2.27 Å and 4 Rb at 2.99 Å"}, "shortest_distances_of_other_pairs_Å": {"Rb–Na": 3.66, "Rb–Fe": 3.66}, "lowest_mixture_of_other_formulas": [{"formula": "Rb2FeF5", "space_group": "Pnma", "share_of_atoms": 0.8, "formation_energy_eV_per_atom": -2.917, "structure_is_from": "the Materials Project"}, {"formula": "NaF", "space_group": "Fm-3m", "share_of_atoms": 0.2, "formation_energy_eV_per_atom": -2.962, "structure_is_from": "the Materials Project"}], "energy_above_that_mixture_meV_per_atom": -48}, "measured": ["Measured at 293 K: a = 8.462 Å (Revue de Chimie Minerale 23, 508, 1986; COD 1518172). The relaxed volume is 0.6% smaller. In the measured cell, the relaxed fractional coordinates put every atom within 0.02 Å of its measured place.", "Measured: volume 15.15 Å³/atom (293 K, diffraction)."], "structure": {"cell": {"a": 8.444}, "sites": [["Rb", "8c", 0.25, 0.25, 0.25], ["Na", "4a", 0, 0, 0], ["Fe", "4b", 0.5, 0.5, 0.5], ["F", "24e", 0.2694, 0, 0]], "relaxed_in": "r²SCAN+U (U = 2.5 eV on Fe)", "before_relaxation": {"source": "a measured one from the Crystallography Open Database", "space_group": "Fm-3m", "cell": {"a": 8.462}, "sites": [["Rb", "8c", 0.25, 0.25, 0.25], ["Na", "4a", 0, 0, 0], ["Fe", "4b", 0.5, 0.5, 0.5], ["F", "24e", 0.2716, 0, 0]]}}, "notes_on_the_results": {"notes": ["The lowest orders that were compared lie within 1 meV per magnetic atom of each other, so in this method the crystal would order only below about 10 K, if at all, unless other pairs of spins couple more strongly.", "Through its 6 F, Na shares corners with 6 Fe. Through its 6 F, Fe shares corners with 6 Na. That count leaves out Rb.", "The relaxed crystal is itself among the listed phases, one from the Materials Project, and the Materials Project or the COD lists a sample in its space group.", "Occupations of the d shells' natural orbitals, out of 1 for each spin, with U = 2.5 eV on Fe: Fe, majority 1.00 × 3, 0.99 × 2 and minority 0.20 × 2, 0.08 × 3."]}, "run_times": {"relaxation_and_ground_state": ["r²SCAN+U single point, 8 runs (spin-polarised): from 4 s (10 atoms, 4×4×4 k-mesh) to 33 s (20 atoms, 216 k-points) on 4 vCPUs, summing to 1.8 min.", "r²SCAN+U relaxation (10 atoms, 4×4×4 k-mesh, spin-polarised, 5 steps): 11 s on 4 vCPUs (AMD EPYC).", "r²SCAN+U single point (10 atoms, 4×4×4 k-mesh, light settings): 4 s on 4 vCPUs (Intel Xeon 6975P-C).", "r²SCAN+U single point with band energies (20 atoms, 216 k-points, bands at 65 k-points, spin-polarised): 4 s on one H100 GPU.", "r²SCAN+U single point with band energies (20 atoms, 216 k-points, bands at 21 k-points, spin-polarised): 65 s on 4 vCPUs (Intel Xeon Platinum 8259CL).", "Together these used 12 vCPU-minutes and 4 s of an H100."]}}